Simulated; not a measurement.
{"material": "AlN with La on 33.3% of the cation sites, stress-free", "series": ["AlN with 16 X on cation sites, in a cell of 48 formula units, stress-free: the element X changes", "AlN with n La on cation sites, in a cell of 48 formula units, stress-free: the number n changes"], "method": "Plane-wave PAW DFT in our DFT code, with static nuclei, in a neutral periodic cell of 48 formula units, Al32La16N48. Structures were searched with the learned potential PET-MAD, which also proposed the steps, and relaxed on r²SCAN+rVV10's forces at the k-point (¼, ¼, ¼). Values in r²SCAN, PBEsol and LDA are each relaxed again in that functional, on its own lattice, and HSE06's are single points on the r²SCAN+rVV10 structures. Energies, gaps and charges are taken on four k-points that include Γ, after a search for lower electronic states, which also tries spin in the main method, and in the others if the gap is narrow. A gap is between the last filled and the first empty level there, a defect's included. The smooth cutoff is centred at 570 eV, or 510 eV in HSE06. The cell's size and c/a are free, and it keeps its hexagonal or cubic shape. The cations are in one fixed quasi-random arrangement. Coordinations are Hoppe's effective ones, with their weighted bond lengths. The layered structure is the wurtzite's own cell, relaxed with each column's mean buckling held at zero, so it needn't be a minimum. Rock salt and zinc blende have a quasi-random arrangement of their own. Two cells' levels are lined up by the mean electrostatic potential at their N atoms. There is no vibrational, surface or interface energy.", "known_errors": ["The checks against measurements give mean differences, for r²SCAN+rVV10 unless another method is named. Our marks were set beforehand. A value's is in brackets, and changes between compositions or stresses have to be within 50% of their size, with 80% going the right way.", "The lattice constant a, against AlScN and GaScN films: 0.8% off on 13 values (mark 1%); the changes are 31% off; 9 of 9 go the right way. This met our marks.", "The ratio c/a, against AlScN, AlBN, GaScN and ZnMgO films: 0.9% off on 20 values (mark 1.5%); the changes are 33% off; 12 of 12 go the right way. This met our marks.", "The HSE06 gap, against AlScN, AlBN, AlYN and ZnMgO films: 12% off on 13 values (mark 10%); the changes are 39% off; 7 of 8 go the right way. This missed our marks.", "The dopant's share past which rock salt is lower than wurtzite, against where it first appears in films: 33% off on 4 values (mark 25%). This missed our marks. It's 49% against 35 to 40% in AlScN, 37% against 58% in ZnMgO, and 19% against 30% in AlCrN.", "Other dopants weren't checked, nor the effects of vacancies or strain.", "VASP's r²SCAN+rVV10 differs by 1% on 7 energies (of 339 meV per formula unit on average).", "In undoped crystals, on 33 energies (of 350 meV per formula unit on average), the differences from the RPA are 3% for r²SCAN+rVV10, 5% for r²SCAN, 9% for PBEsol, 6% for LDA and 4% for HSE06.", "A doped cell's stress-free phases are searched twice, the second time harder. So a lower form may remain.", "Another quasi-random arrangement of the dopants changed 36 energies between phases by 5% on average, and 27 meV per formula unit at most."], "changes": {"from": "AlN, stress-free", "the wurtzite phase's gap, in eV": {"r²SCAN+rVV10": -2.75, "r²SCAN": -2.73, "PBEsol": -2.39, "LDA": -2.67, "HSE06": -2.73, "methods_agree_on_the_sign": "yes"}, "the wurtzite phase's last filled and first empty levels, in eV": {"HSE06": [0.8, -1.92]}}, "phases": {"wurtzite": {"search": "PET-MAD relaxed 51 starts, of which 51 kept this phase, and r²SCAN+rVV10 refined 2.", "r²SCAN+rVV10": {"a_A": 3.377, "c_A": 5.401, "c_over_a": 1.599, "mean_u": 0.383, "least_and_most_buckling_of_a_column_A": [0.2, 0.9], "volume_per_cation_site_A3": 26.68, "by_element": {"Al": {"coordination": 3.9, "bond_A": 1.93, "bader_charge_e": 2.47}, "La": {"coordination": 4.0, "bond_A": 2.372, "bader_charge_e": 1.79}, "N": {"coordination": 3.0, "bond_A": 1.955, "bader_charge_e": -2.24}}}, "r²SCAN": {"a_A": 3.386, "c_A": 5.41}, "PBEsol": {"a_A": 3.377, "c_A": 5.388}, "LDA": {"a_A": 3.347, "c_A": 5.349}, "gap_eV": {"r²SCAN+rVV10": 2.14, "r²SCAN": 2.17, "PBEsol": 1.72, "LDA": 1.75, "HSE06": 2.9}}, "layered hexagonal (held flat)": {"not_found": "In r²SCAN+rVV10 it distorted past our own limit of 0.40 Å rms. It ended 0.41 Å rms from that lattice's sites. That end lies at +292.4 meV per formula unit from the wurtzite phase."}, "rock salt": {"search": "PET-MAD relaxed 27 starts, of which 0 kept this phase, and r²SCAN+rVV10 refined 2.", "not_found": "In r²SCAN+rVV10 it distorted past our own limit of 0.40 Å rms. It ended 0.92 Å rms from that lattice's sites. That end lies at +205.2 meV per formula unit from the wurtzite phase."}, "zinc blende": {"search": "PET-MAD relaxed 27 starts, of which 0 kept this phase, and r²SCAN+rVV10 refined 2.", "not_found": "In r²SCAN+rVV10 it distorted past our own limit of 0.40 Å rms. It ended 0.40 Å rms from that lattice's sites. That end lies at +48.3 meV per formula unit from the wurtzite phase."}}, "r²SCAN+rVV10_structure_of_the_wurtzite_phase": {"cell_A": [[10.132, 0.0, 0.0], [0.0, 11.7, 0.0], [0.0, 0.0, 10.802]], "fractional_positions": {"Al": "0.9970 0.0249 0.9894; 0.1663 0.2417 0.9953; 0.9956 0.1522 0.2353; 0.9945 0.0205 0.5005; 0.1364 0.2629 0.4999; 0.9871 0.1724 0.7439; 0.1535 0.4114 0.7518; 0.9922 0.6816 0.2815; 0.1575 0.9361 0.2700; 0.9844 0.5011 0.5245; 0.9822 0.6700 0.7511; 0.1516 0.9208 0.7578; 0.3253 0.1691 0.2665; 0.5131 0.4045 0.2577; 0.5279 0.2500 0.4589; 0.3321 0.4915 0.0095; 0.4974 0.7390 0.9931; 0.5271 0.9217 0.2626; 0.5285 0.7506 0.5074; 0.5181 0.9007 0.7371; 0.8216 0.2442 0.9677; 0.6835 0.1497 0.2651; 0.6912 0.9924 0.4957; 0.8357 0.2483 0.5093; 0.6733 0.1537 0.7178; 0.8293 0.4130 0.7317; 0.6441 0.4962 0.9844; 0.8498 0.9230 0.2673; 0.6870 0.5055 0.5125; 0.8317 0.7516 0.5156; 0.6757 0.6679 0.7396; 0.8453 0.9253 0.7358", "La": "0.1508 0.4037 0.2440; 0.9749 0.4837 0.9847; 0.1214 0.7642 0.0157; 0.1581 0.7720 0.5072; 0.3406 0.9860 0.0110; 0.5140 0.2624 0.0301; 0.3616 0.0158 0.4897; 0.3207 0.1611 0.7343; 0.5226 0.3926 0.7429; 0.3477 0.6760 0.2398; 0.3376 0.4803 0.4939; 0.3428 0.6733 0.7619; 0.6687 0.0069 0.9941; 0.8246 0.3987 0.2667; 0.7973 0.7670 0.9941; 0.6802 0.6630 0.2534", "N": "0.0014 0.9992 0.1824; 0.1627 0.2105 0.1721; 0.9869 0.1776 0.4261; 0.1213 0.4184 0.4563; 0.0022 0.0138 0.6808; 0.1248 0.2626 0.6782; 0.9955 0.1821 0.9270; 0.1845 0.3999 0.9445; 0.9787 0.5416 0.1992; 0.1483 0.7732 0.2531; 0.9709 0.6550 0.4584; 0.1474 0.9625 0.4369; 0.9937 0.5017 0.7102; 0.1322 0.7620 0.7333; 0.9637 0.6629 0.9201; 0.1426 0.9490 0.9281; 0.3472 0.0028 0.2447; 0.5118 0.2335 0.2554; 0.3114 0.2227 0.4335; 0.5573 0.4136 0.4278; 0.3330 0.9527 0.7059; 0.5202 0.2125 0.6338; 0.3267 0.1738 0.9473; 0.4825 0.4337 0.9443; 0.3569 0.4662 0.1922; 0.5231 0.7920 0.1572; 0.3662 0.6831 0.4636; 0.5495 0.8986 0.4340; 0.3107 0.4785 0.7029; 0.5375 0.7540 0.6766; 0.3310 0.6573 0.9952; 0.5159 0.8771 0.9072; 0.6855 0.9975 0.2215; 0.8265 0.2153 0.1565; 0.6933 0.1584 0.4391; 0.8350 0.4118 0.4866; 0.6775 0.9931 0.6786; 0.8293 0.2449 0.6841; 0.6677 0.1770 0.8916; 0.7800 0.3978 0.9106; 0.6459 0.4728 0.1586; 0.8610 0.7737 0.2118; 0.6816 0.6638 0.4655; 0.8521 0.9172 0.4510; 0.6917 0.5161 0.6829; 0.8334 0.7590 0.6960; 0.6307 0.6454 0.9179; 0.8611 0.9437 0.9103"}}, "run_times": ["one phase's search with PET-MAD, and its r²SCAN+rVV10 relaxations in our DFT code, 3 runs (96 atoms): 274 to 814 s each on 4 vCPUs (AMD EPYC).", "one phase's search with PET-MAD, and its r²SCAN+rVV10 relaxations in our DFT code, 3 runs (96 atoms): 223 to 653 s each on 8 vCPUs (AMD EPYC).", "relaxations in our DFT code, with steps from PET-MAD, with no result as it ran out of memory: 196 s on 8 vCPUs (AMD EPYC).", "one route's r²SCAN+rVV10 relaxations and elastic bands in our DFT code, with starts and steps from PET-MAD (96 atoms): 406 s on 16 vCPUs (AMD EPYC).", "r²SCAN+rVV10 single points in our DFT code, with a search for lower electronic states and Bader charges (96 atoms): 304 s on 8 vCPUs (AMD EPYC).", "the phases, bands and saddle relaxed again in r²SCAN, in our DFT code, with steps from PET-MAD (96 atoms): 115 s on 4 vCPUs (AMD EPYC).", "r²SCAN single points in our DFT code, with a search for lower electronic states (96 atoms): 29 s on 8 vCPUs (AMD EPYC).", "the phases, bands and saddle relaxed again in PBEsol, in our DFT code, with steps from PET-MAD (96 atoms): 80 s on 4 vCPUs (AMD EPYC).", "PBEsol single points in our DFT code, with a search for lower electronic states (96 atoms): 16 s on 8 vCPUs (AMD EPYC).", "the phases, bands and saddle relaxed again in LDA, in our DFT code, with steps from PET-MAD (96 atoms): 94 s on 4 vCPUs (AMD EPYC).", "LDA single points in our DFT code, with a search for lower electronic states (96 atoms): 15 s on 8 vCPUs (AMD EPYC).", "HSE06 single points in our DFT code, with a search for lower electronic states (96 atoms): 13 s on one H200."]}